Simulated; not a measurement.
{"material": "amorphous Si₆₄B₃₆ oxide", "nominal_atomic_percent": {"B": 12.77, "O": 64.54, "Si": 22.7}, "how_its_cells_were_made": "The learned potential PET-MAD-S 1.6 cooled 6 melts of about 100 atoms (starting temperature 4200 to 4500 K) at 120 K/ps, with its pressure corrected to DFT's, to 45% of their starting temperature, and then to 300 K in a few ps. VASP, in r²SCAN+rVV10 without spin, then relaxed each glass's atoms and volume at 0 K. Springs kept the hot anions from pairing. So fast a quench leaves more disorder than a real glass has, and the composition may really crystallise or unmix.", "cell": "Number 4 of 6. One cell's values scatter about the glass's.", "atoms_in_the_cell": {"B": 12, "O": 64, "Si": 23}, "structure": {"method": "A learned potential's quench, last relaxed in r²SCAN+rVV10 by our DFT code.", "cubic_cell_side_angstrom": 11.383, "positions_angstrom": {"B": [[2.77, 1.06, 4.16], [5.3, 11.34, 10.12], [1.23, 9.27, 11.21], [3.2, 8.07, 7.98], [7.21, 7.59, 7.45], [10.35, 8.64, 5.97], [1.26, 4.44, 10.16], [0.76, 7.47, 7.26], [0.59, 1.99, 9.77], [10.35, 8.96, 0.93], [7.38, 0.3, 8.71], [4.84, 10.33, 0.72]], "O": [[7.37, 5.13, 10.24], [6.76, 7.45, 1.09], [1.99, 6.24, 2.26], [2.05, 8.18, 11.12], [4.2, 10.79, 1.82], [5.82, 4.99, 1.34], [6.88, 9.69, 2.51], [9.22, 2.42, 7.63], [10.8, 1.39, 9.44], [10.5, 6.22, 2.89], [4.75, 9.94, 4.14], [1.73, 3.6, 6.6], [9.37, 9.57, 6.11], [7.18, 8.94, 7.53], [6.68, 6.84, 8.45], [4.43, 3.47, 5.92], [5.42, 6.03, 5.75], [1.49, 5.27, 11.22], [3.1, 6.75, 4.62], [10.64, 8.07, 4.76], [5.75, 11.08, 0.01], [0.64, 3.24, 10.33], [7.45, 3.14, 0.61], [10.88, 8.72, 2.19], [7.89, 4.63, 7.66], [0.25, 4.2, 1.88], [11.23, 9.15, 11.3], [5.01, 2.45, 1.37], [11.11, 8.33, 7.04], [4.4, 6.67, 11.25], [9.31, 3.89, 3.11], [0.66, 6.14, 6.89], [2.72, 8.73, 2.88], [6.55, 2.44, 7.24], [8.97, 8.97, 0.75], [8.21, 3.26, 5.37], [3.8, 2.32, 7.86], [7.93, 11.33, 7.5], [5.43, 4.43, 8.46], [7.78, 7.02, 6.32], [2.48, 11.16, 3.8], [4.56, 6.94, 2.46], [6.31, 7.93, 4.34], [1.76, 10.53, 11.16], [3.95, 0.11, 9.95], [2.85, 3.87, 1.57], [8.13, 1.03, 9.58], [3.22, 5.63, 7.03], [4.49, 9.12, 0.2], [1.84, 7.96, 7.95], [2.65, 1.42, 5.48], [8.57, 7.88, 3.06], [1.72, 1.26, 9.59], [9.31, 5.05, 0.75], [7.1, 10.32, 5.18], [6.09, 0.0, 9.01], [3.17, 1.98, 3.24], [2.72, 1.41, 0.62], [1.64, 4.87, 8.94], [3.95, 8.03, 6.81], [9.25, 3.35, 10.11], [6.75, 3.26, 3.15], [7.51, 5.52, 4.18], [3.84, 8.23, 9.17]], "Si": [[10.17, 4.84, 2.14], [3.51, 10.12, 3.14], [3.06, 2.66, 6.4], [3.07, 7.14, 3.05], [6.3, 9.51, 4.04], [3.43, 2.38, 1.69], [9.35, 2.03, 9.2], [6.79, 6.61, 5.11], [7.94, 3.98, 3.96], [3.64, 8.04, 10.76], [7.78, 8.51, 1.79], [7.98, 3.18, 6.95], [1.77, 5.04, 7.36], [6.23, 3.46, 1.62], [7.9, 10.03, 6.56], [1.64, 4.91, 1.41], [2.57, 0.47, 10.7], [8.35, 4.19, 11.14], [5.12, 3.21, 7.42], [5.41, 6.53, 1.15], [6.83, 5.25, 8.72], [10.17, 7.74, 3.26], [3.94, 6.63, 5.99]]}}, "density": {"method": "The volume that VASP's r²SCAN+rVV10 gave after the learned potential's quench.", "known_error": "It was 4% from the measured density (root mean square) in 45 oxide glasses and dense films.", "g_per_cm3": 2.03}, "thermal_conductivity": {"method": "Calculated by the harmonic theory of Allen and Feldman, in r²SCAN+rVV10 without spin, by our plane-wave PAW DFT code. That relaxed the cell's atoms again at its volume, to 0.003 eV/Å, and found its force constants by perturbation theory, at 500 eV and Γ. They were interpolated to 4×4×4 wavevectors, with the long-ranged forces of the Born charges. A mode's diffusivity sums its couplings to the others by the heat flux, and we gave that sum's delta function a Gaussian's standard deviation of 1.7 meV, which is four spacings of the lower half of the modes. The modes have Bose–Einstein statistics, and the structure is frozen at every temperature. Anharmonicity, the long free paths of sound waves, any electrons' heat and a film's interfaces are left out.", "known_error": "It usually reads low, and it failed its check on films. For about 55 bulk oxide glasses at room temperature, it gave a median 0.8 of the measured value, and 0.65 to 1.1 for eight in ten. About a quarter of those were measured as diffusivities, which we multiplied by our own heat capacities. For 19 oxide and nitride films the median was 0.8 too, but that range was 0.5 to 1.6, and it predicted the changes between one laboratory's films no better than assuming none. In–Zn and In–Ga–Zn oxides read 0.45 to 0.75, and no oxide of Hf or Zr could be checked. Other temperatures are nearly unchecked, and the cold values can be much lower still, as Si₃N₄'s was at 100 K.", "at_300_k_w_per_m_k": 0.683, "along_x_y_and_z_at_300_k_w_per_m_k": [0.702, 0.542, 0.806], "by_temperature_w_per_m_k": {"100 K": 0.331, "150 K": 0.459, "200 K": 0.554, "250 K": 0.627, "300 K": 0.683, "400 K": 0.764, "500 K": 0.818, "600 K": 0.854}}, "dielectric_response": {"method": "Perturbation theory in r²SCAN+rVV10 by our DFT code, on a shifted 2×2×2 mesh, with the ions' part from the harmonic modes at Γ. One soft mode can dominate that part in a cell.", "known_error": "These weren't themselves checked against measurements. In 356 oxide cells both constants were a median 2% above those of a method in VASP, whose static constant erred by about 25% against measured oxides. That one was 1.6 to 1.8 times too high for five of nine films with much La or Zr, and only 0.4 to 0.6 of the four highest measured constants, those of Nb₂O₅, SrTa₂O₆, LaLuO₃ and a bismuth borate.", "electronic_dielectric_constant": 2.08, "static_dielectric_constant": 3.48, "mean_born_charges_e": {"B": 2.28, "O": -1.56, "Si": 3.15}}, "run_times": ["r²SCAN+rVV10 relaxation, perturbation theory with a field and Allen–Feldman sums in our DFT code (99 atoms): 292 s on 16 vCPUs (AMD EPYC)."]}